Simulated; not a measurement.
{"formula": "Ac2O3", "space_group": "P-3m1", "property": "phonon spectrum", "method": {"name": "harmonic phonons by finite displacements in r²SCAN", "program": "The DFT code for the forces and phonopy 4.13 for the interpolation, with our own scripts for the force constants and sums", "known_error": "In our tests of r²SCAN on insulators without moments, the highest optical frequency at Γ, without any longitudinal shift, was typically 1.3% from the measured one (91 crystals) and the entropy at 298 K 1.2% (62), with nine in ten within about 6 and 4%, but one soft polar mode was 30% too low."}, "notes": ["The force constants are from frozen waves at 8 distinct wavevectors, on a superlattice that is at least 12 Å across.", "The LO–TO splitting is from Born charges and ε∞ found by perturbation theory with r²SCAN.", "The optical frequencies at Γ are without the shift of the longitudinal modes.", "The sums over the modes are given whether or not the crystal survives to each temperature, and leave out anharmonicity and thermal expansion.", "An instability between the calculated wavevectors could be missed, as could a weak one to a uniform strain.", "The Debye temperature is that of a Debye spectrum with the same mean frequency, and can lie far from the usual one, which rests on the sound waves.", "The dispersion's lines are in the reciprocal axes of the conventional cell, and run from Γ up to the wave that doubles the primitive cell. A point with * is interpolated, which is least sure for the lowest branches, and can make a real mode imaginary. At ζ = 0 the longitudinal modes have their shift for that direction.", "The vibrations are calculated without spin–orbit coupling, which can shift them with such heavy atoms.", "The remaining notes are on the crystal's structure and ground state.", "The gap in r²SCAN is typically 20 to 30% too narrow, by our tests.", "With spin–orbit coupling a gap in r²SCAN is usually too narrow, so it needn't be nearer the real one than the gap without."], "structure": {"cell": {"a": 4.095, "c": 6.315}, "sites": [["Ac", "2d", "1/3", "2/3", 0.2453], ["O", "1a", 0, 0, 0], ["O", "2d", "1/3", "2/3", 0.6445]], "relaxed_in": "r²SCAN", "starting_structure": "a measured one from the Crystallography Open Database"}, "values": {"has_imaginary_modes": false, "highest_frequency_cm-1": 520, "optical_frequencies_at_gamma_cm-1": [80, 80, 151, 174, 174, 180, 346, 346, 368, 375, 375, 421], "highest_longitudinal_frequency_at_gamma_cm-1": 520, "frequencies_at_zone_boundary_cm-1": {"A": [47, 47, 70, 70, 75, 121, 176, 176, 335, 335, 368, 379, 383, 383, 492], "L": [59, 65, 86, 91, 115, 176, 187, 204, 222, 301, 308, 317, 375, 450, 505], "M": [59, 88, 92, 95, 126, 162, 184, 204, 248, 276, 301, 329, 374, 476, 479]}, "dispersion_cm-1": {"(ζ, 0, 0)": {"ζ = 0": [0, 0, 0, 80, 80, 151, 174, 180, 276, 346, 368, 375, 375, 420, 520], "ζ = 1/8*": [24, 28, 52, 81, 89, 148, 179, 188, 268, 342, 342, 364, 375, 440, 515], "ζ = 1/4*": [44, 53, 85, 86, 117, 140, 190, 207, 247, 297, 330, 352, 374, 456, 505], "ζ = 3/8*": [55, 74, 93, 96, 129, 150, 199, 200, 242, 278, 311, 337, 374, 467, 491], "ζ = 1/2": [59, 88, 92, 95, 126, 162, 184, 204, 248, 276, 301, 329, 374, 476, 479]}, "(ζ, ζ, 0)": {"ζ = 0": [0, 0, 0, 80, 80, 151, 174, 180, 276, 346, 368, 375, 375, 420, 520], "ζ = 1/6": [43, 62, 87, 108, 115, 138, 195, 215, 235, 287, 321, 347, 376, 461, 501], "ζ = 1/4*": [57, 79, 96, 123, 126, 145, 205, 207, 230, 279, 301, 326, 383, 466, 485], "ζ = 1/3": [61, 90, 90, 130, 130, 145, 201, 201, 236, 296, 302, 302, 391, 470, 470], "ζ = 1/2": [59, 88, 92, 95, 126, 162, 184, 204, 248, 276, 301, 329, 374, 476, 479]}, "(0, 0, ζ)": {"ζ = 0": [0, 0, 0, 80, 80, 151, 174, 174, 346, 346, 368, 374, 375, 375, 492], "ζ = 1/8*": [16, 16, 24, 79, 79, 148, 174, 174, 344, 344, 368, 375, 377, 377, 492], "ζ = 1/4*": [31, 31, 46, 76, 76, 139, 175, 175, 340, 340, 368, 376, 380, 380, 492], "ζ = 3/8*": [42, 42, 65, 72, 72, 128, 175, 175, 336, 336, 368, 378, 382, 382, 492], "ζ = 1/2": [47, 47, 70, 70, 75, 121, 176, 176, 335, 335, 368, 379, 383, 383, 492]}}, "density_of_states": {"bin_width_cm-1": 40, "percent_of_modes": [1, 14, 13, 10, 10, 10, 2, 11, 8, 8, 0, 7, 6]}, "mean_frequency_cm-1": 232, "mean_frequency_by_element_cm-1": {"Ac": 106, "O": 315}, "debye_temperature_of_the_mean_frequency_K": 444, "widest_gap_cm-1": 0, "zero_point_energy_meV_per_atom": 43.1, "vibrational_free_energy_meV_per_atom": {"50 K": 42, "100 K": 39, "200 K": 23, "298 K": -3, "600 K": -123, "1000 K": -339}, "vibrational_entropy_J_per_K_mol_atoms": {"50 K": 3.5, "100 K": 9.9, "200 K": 21.0, "298 K": 29.3, "600 K": 45.5, "1000 K": 58.0}, "isochoric_heat_capacity_J_per_K_mol_atoms": {"50 K": 6.2, "100 K": 12.5, "200 K": 19.3, "298 K": 21.9, "600 K": 24.1, "1000 K": 24.6}, "isochoric_specific_heat_at_298_K_J_per_g_K": 0.218, "mean_on_site_force_constant_N_per_m": {"Ac": 195, "O": 105}, "rms_displacement_along_one_axis_at_298_K_Å": {"Ac": 0.076, "O": 0.103}, "rms_displacement_along_one_axis_at_0_K_Å": {"Ac": 0.03, "O": 0.064}, "rms_displacement_by_axis_at_298_K_Å": {"Ac": {"c": 0.076, "perpendicular to c": 0.077}, "O": {"c": 0.106, "perpendicular to c": 0.101}}}, "ground_state": {"method": "r²SCAN", "program": "dft", "energy_above_hull_meV_per_atom": 0, "magnetic_order": "none"}, "notes_on_the_results": {"notes": ["The zone's boundary is listed only where a wave doubles the cell. The softest mode there has 96% of its kinetic energy on Ac, and moves the atoms mostly perpendicular to c. Ac moves furthest.", "The spectrum has no gap wider than 6 cm⁻¹."]}, "run_times": {"this_property": ["r²SCAN single point, 26 runs: from 6 s (5 atoms, 144 k-points) to 60 s (15 atoms, 48 k-points) on 4 vCPUs (AMD EPYC), summing to 16 min.", "r²SCAN single point, 10 runs (30 atoms, 24 k-points): 36 to 46 s each on 16 vCPUs, summing to 6.9 min.", "r²SCAN DFPT permittivity and Born charges with their ground state (5 atoms, 144 k-points, 144-point k-mesh for the field's response in a reduced basis, 600-point k-mesh for the sum of the electric susceptibility): 1.8 min on 4 vCPUs (AMD EPYC).", "phonopy, phonon spectrum and thermal properties from given force constants (5 atoms): 2 s on 4 vCPUs (Intel Xeon).", "phonopy, phonon density of states from given force constants (5 atoms): 2 s on 4 vCPUs (Intel Xeon).", "phonopy, phonon dispersion from given force constants (5 atoms): 2 s on 4 vCPUs (Intel Xeon).", "Together these used 3.0 vCPU-hours."]}}